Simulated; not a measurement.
{"formula": "CsBiCr2O8", "space_group": "P-3", "property": "relaxed structure and formation energy", "method": {"name": "r²SCAN", "program": "dft", "known_error": "On oxides and halides in our tests, it missed measured formation enthalpies by 0.07 eV per atom and volumes by 1% on average. Its competing phases and elements may have used any of our builds. Put on one zero, their energies agreed within 0.13 meV per atom in nine of ten, but about one magnetic run in fifty ended in another state."}, "notes": ["A learned potential took the relaxation's first steps, and DFT finished it. No distortion of lower symmetry was looked for, except any that an order of spins or orbitals brings, so the crystal may be unstable against one.", "The values with spin–orbit coupling rest on a further run, with no atom moved. All the others leave it out. In our tests on four compounds of Pb, formation energies lay 0.12 eV per atom below measured enthalpies on average without the coupling, and 0.03 below with it.", "The hull is built from a list of measured and predicted phases of these elements, in the same method. Most of those were relaxed by a learned potential and then loosely by DFT, which in a few left the potential's cell as it was.", "In our tests the cohesive energies of 22 transition metals missed by 0.4 eV per atom on average, and a compound carries its elements' errors in proportion.", "Without spin–orbit coupling, which lowers free atoms of Tl, Pb, Bi and Po, the cohesive energy is too high.", "A label such as O1 counts that element's sites, in the structure's order.", "With spin–orbit coupling a gap in r²SCAN is usually too narrow, so it needn't be nearer the real one than the gap without."], "values": {"formation_energy_eV_per_atom": -1.843, "energy_above_hull_meV_per_atom": 0, "cohesive_energy_eV_per_atom": 4.57, "band_gap_eV": 2.39, "gap_is_direct": false, "least_direct_gap_eV": 2.59, "density_g_per_cm3": 4.23, "volume_Å3_per_atom": 18.78, "magnetic_order": "none", "formation_energy_with_spin_orbit_eV_per_atom": -1.797, "band_gap_with_spin_orbit_eV": 2.24, "least_direct_gap_with_spin_orbit_eV": 2.45, "dimensions_of_bonding": 3, "is_polar": false, "nearest_neighbours_Å": {"Cr–O": 1.6, "Bi–O": 2.31, "Cs–O": 3.26}, "neighbours": {"Cs": "12 O (6 at 3.26 and 6 at 3.38 Å)", "Bi": "6 O at 2.31 Å [BiO₆ octahedron, angles 85 to 95°]", "Cr": "4 O (1 at 1.60 and 3 at 1.66 Å) [CrO₄ tetrahedron]", "O1": "1 Cr at 1.60 Å and 3 Cs at 3.26 Å", "O2": "1 Cr at 1.66 Å, 1 Bi at 2.31 Å (Cr–O–Bi 140°) and 1 Cs at 3.38 Å"}, "shortest_distances_of_other_pairs_Å": {"Bi–Cr": 3.74, "Cs–Cr": 3.93}, "lowest_mixture_of_other_formulas": [{"formula": "Cs2Cr2O7", "space_group": "C2/c", "share_of_atoms": 0.458, "formation_energy_eV_per_atom": -2.046, "structure_is_by_analogy": true}, {"formula": "Bi2Cr4O15", "space_group": "P-1", "share_of_atoms": 0.35, "formation_energy_eV_per_atom": -1.683}, {"formula": "Bi6Cr2O15", "space_group": "Ccc2", "share_of_atoms": 0.192, "formation_energy_eV_per_atom": -1.559, "structure_is_from": "the Materials Project"}], "energy_above_that_mixture_meV_per_atom": -18}, "structure": {"cell": {"a": 5.501, "c": 8.596}, "sites": [["Cs", "1a", 0, 0, 0], ["Bi", "1b", 0, 0, 0.5], ["Cr", "2d", "1/3", "2/3", 0.2702], ["O", "2d", "1/3", "2/3", 0.0842], ["O", "6g", 0.0758, 0.3601, 0.3324]], "relaxed_in": "r²SCAN", "before_relaxation": {"source": "a calculated one from the Alexandria database", "space_group": "P-3", "cell": {"a": 5.66, "c": 8.785}, "sites": [["Cs", "1a", 0, 0, 0], ["Bi", "1b", 0, 0, 0.5], ["Cr", "2d", "1/3", "2/3", 0.2733], ["O", "2d", "1/3", "2/3", 0.0881], ["O", "6g", 0.0914, 0.3575, 0.3346]]}}, "notes_on_the_results": {"notes": ["Through its 6 O, Bi shares corners with 6 Cr. Through its 4 O, Cr shares corners with 3 Bi. That count leaves out Cs.", "The formation energy is relative to bcc Cs, rhombohedral Bi, antiferromagnetic bcc Cr and O₂ molecules.", "Another structure of this formula, one built by analogy with a form of CsInCr₂O₈, in space group C2/m, lies 3 meV per atom below the crystal, which counts as a tie, and its volume is about 3% larger.", "No moments survive from a start with parallel spins.", "The band gap is indirect, from Γ to M. The least direct gap lies at M.", "Without spin–orbit coupling, a wide gap in r²SCAN of an oxide of Bi is typically within about 10% of the measured edge of absorption."]}, "run_times": {"relaxation_and_ground_state": ["The learned potential PET-OMat, first guess at the structure, which DFT may not use (12 atoms): 8 s on 4 vCPUs (AMD EPYC).", "r²SCAN single point, 3 runs (12 atoms): from 8 s (24 k-points) to 9 s (192 k-points) on 4 vCPUs (AMD EPYC), summing to 26 s.", "r²SCAN relaxation (12 atoms, 48 k-points, 8 steps): 17 s on 4 vCPUs (AMD EPYC).", "r²SCAN single point with band energies, 2 runs (12 atoms, 48 k-points): 7 s (bands at 23 k-points) and 10 s (bands at 52 k-points) on 4 vCPUs (AMD EPYC).", "r²SCAN+SOC single point with band energies, 2 runs (12 atoms, 24 k-points): 8 s (bands at 8 k-points) and 10 s (with a search for the band edges over many further k-points) on 16 vCPUs (AMD EPYC).", "Together these used 9.3 vCPU-minutes."]}}